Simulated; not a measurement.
{"formula": "CuGeAs2", "space_group": "I-42d", "property": "orbital make-up of the electronic states", "method": {"name": "r²SCAN, with Löwdin's projections of the states", "program": "our DFT code", "known_error": "In our tests on 61 crystals, our DFT code and VASP agreed within 0.05 eV on a centre and 1 point on a share nine times in ten, but another choice of orbitals often changes a share by 10 to 60% of itself, and typically moves a centre by 0.1 eV, or by 0.3 for an early metal's d and 0.7 for a metal's p."}, "notes": ["Our DFT code projects the states on free atoms' orbitals, made orthogonal by Löwdin's method, and our own script averages over energy, so counts and shares are approximate.", "A shell's centre is the mean energy of the middle 80% of its filled states, over all its element's atoms, and its marks are the means around their 10% and 90% points. Its count includes its share of the bonds, so a formally empty shell has one too.", "Energies are from the Fermi level, and states are counted down to −12 eV, or −17 for Ge 4s, Ge 4p, As 4s and As 4p. A shell may have gaps between its marks, so its centre is a mean and needn't be a level. Weight in a distant band can pull a mark far out, and the centre too.", "Densities of states are of both spins, and are converged to about 5%, except beside narrow peaks and in dips. Those at the Fermi level are averaged over about 0.1 eV, so beside a steep edge they take in its tail.", "The rest of the states lies in shells that aren't named, such as most elements' outer s, or in no orbital, as between the atoms. Most metals' empty p shells aren't projected on, so their neighbours' counts and shares take in part of that weight."], "structure": {"cell": {"a": 5.577, "c": 10.932}, "sites": [["Cu", "4a", 0, 0, 0], ["Ge", "4b", 0, 0, 0.5], ["As", "8d", 0.234, 0.25, 0.125]], "relaxed_in": "r²SCAN", "starting_structure": "a calculated one from the Alexandria database"}, "values": {"filled_shells": {"Cu 3d": {"electrons_per_atom": 9.6, "centre_eV": -3.01, "lower_mark_eV": -3.9, "upper_mark_eV": -1.6}, "Ge 4s": {"electrons_per_atom": 1.4, "centre_eV": -9.21, "lower_mark_eV": -12.9, "upper_mark_eV": -4.9}, "Ge 4p": {"electrons_per_atom": 2.4, "centre_eV": null, "lower_mark_eV": null, "upper_mark_eV": -1.3}, "As 4s": {"electrons_per_atom": 1.7, "centre_eV": -10.98, "lower_mark_eV": -12.8, "upper_mark_eV": -4.7}, "As 4p": {"electrons_per_atom": 3.6, "centre_eV": -3.15, "lower_mark_eV": -6.5, "upper_mark_eV": -0.6}}, "states_at_the_fermi_level_per_eV_per_atom": 0.52, "mean_states_per_eV_per_atom_in_ranges_from_the_fermi_level": {"−1.5 to 0 eV": 0.53, "−0.3 to 0 eV": 0.43, "0 to 0.3 eV": 0.48, "0 to 1.5 eV": 0.17}, "shares_at_the_fermi_level_percent": {"As 4p": 66, "Cu 3d": 19, "Ge 4p": 7, "As 4s": 2, "Ge 4s": 1, "the rest": 5}, "states_at_the_fermi_level_per_eV_per_atom_of_its_element": {"Cu 3d": 0.39, "Ge 4s": 0.023, "Ge 4p": 0.15, "As 4s": 0.025, "As 4p": 0.68}}, "ground_state": {"method": "r²SCAN", "program": "our DFT code", "energy_above_hull_meV_per_atom": 33, "magnetic_order": "none"}, "notes_on_the_results": {"notes": ["Part of Ge 4p lies far down, among the s bands, which pull its lower mark down to −11.5 eV, and can pull its centre too, which comes out at −4.53 eV, so neither is given as a value.", "Within 1.5 eV of the Fermi level the density of states, per eV and atom and averaged over about 0.1 eV, is highest (0.73) at −1.40 eV. Unaveraged, it is under 0.002, as in a gap or a very light band, from about +1.11 to +1.56 eV."]}, "run_times": {"this_property": ["Our DFT code, r²SCAN single point with density of states (8 atoms, 7×7×7 k-mesh, 13×13×13 k-mesh for the density of states): 24 s on 16 vCPUs (AMD EPYC)."]}}